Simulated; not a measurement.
{"fragment": "ring-C5", "formula": "C5", "abbreviations": {"ring-C5": "a ring of bare carbon atoms, C5"}, "face": "Rh(111)", "about": "Part of a survey of atoms and small clusters of C, B, Si and P, some with N or O, which a precursor or co-reactant might leave in the thermal atomic layer deposition of Rh on itself. The slab was cut from the crystal at rev-vdW-DF2's lattice (a = 3.811 Å), and is 6.6 Å thick, with its lowest 50% of atoms held. In rev-vdW-DF2's tests of this slab with Cl, CO and an adatom, a finer k-mesh than the energies' moved an energy of adsorption by up to 0.01 eV (0.6%), a wider cell (where the site was the same) by 0.04 eV (2.1%), and more held layers by 0.06 eV (3.0%), where the percentages are of those energies' mean size. The clean slab has no moment in rev-vdW-DF2, but r²SCAN+rVV10 has a magnetic state that is 3 meV an atom lower, which isn't used.", "method": "Plane-wave PAW DFT. rev-vdW-DF2 made the structures and vibrations, from starts that learned potentials proposed, and r²SCAN+rVV10, optB88-vdW and RPBE are single points on those structures. optB88-vdW is close kin to rev-vdW-DF2, so their agreement shows little, and RPBE has no dispersion, so it binds large fragments too weakly. A star marks what is adsorbed. Each fragment is alone in its cell on a clean face, where a film that grows is crowded and rough. Energies are electronic, with no zero-point energy unless they say so. The slab is Rh64, with its lowest 32 atoms held, in a cell of 1.01 nm² by 22.5 Å, with a dipole correction. Its k-mesh is 2×2 shifted for structures and 3×3 shifted for energies, which are extrapolated from a Gaussian smearing of 0.2 eV. Each energy had a search for lower electronic states. rev-vdW-DF2's also tested for a magnet, and the other methods have spin only where it found one. Free molecules and solids were relaxed in rev-vdW-DF2 too, in cells and meshes of their own, and each method has one cutoff for them and the slab. Atoms count as bonded within 1.22 times the sum of their covalent radii plus 0.1 Å, and hollows of different stacking aren't told apart. Wavenumbers are with the slab held still, so by the reduced mass the stretch of a bond to one of its atoms is too low, by up to about half where that atom is much the lighter.", "search": "The learned potential PET-MAD relaxed 112 starts, which were made by docking it at random sites. It then tried 96 changes to the lowest. Another learned potential relaxed 144 more starts. DFT relaxed 1 of the proposed structures.", "known_errors": ["Against 9 binding energies of H, O and small molecules on Ru, Rh and Ir, derived from measurements, the mean absolute error was 0.33 eV (29% of the mean size) in rev-vdW-DF2, 0.49 (43%) in r²SCAN+rVV10, 0.33 (29%) in optB88-vdW and 0.29 (25%) in RPBE. In rev-vdW-DF2, all of them were too strong. RPBE's error is mostly that of NH₃ and two alkanes, which it binds too weakly or not at all. In rev-vdW-DF2, 7 differences between them of over 0.2 eV (0.61 on average) were 25% off, and 100% had the right sign. So rev-vdW-DF2 missed our pass mark (0.2 eV and 25%, with differences under 50% off and 85% right in sign). Trends between faces are barely tested. No measured case had a halogen, a precursor or a large ligand, or was on Mo or a compound.", "No measured case had B, Si, P, a bare cluster or a C–C scission, and the error in an energy of formation grows with each atom.", "A random 75 early fragments were searched again, about three times as hard and from another seed. In rev-vdW-DF2 that found a state over 0.1 eV lower (3% of a mean formation energy) in 6 of them, by at most 0.8 eV. The larger ones among them had had about 50 to 65 starts on PET-MAD, where later ones have 112."], "first_starts_that_became_something_else_on_PET-MAD": {"CCCCC*": 15, "cyclo[C(C)CCC]*": 1, "[C]1[C][C]2[C][C]12*": 1}, "formation_energy_eV": {"reaction": "5 CH4(g) → ring-C5* + 10 H2(g)", "rev-vdW-DF2": 10.11, "r²SCAN+rVV10": 10.87, "optB88-vdW": 10.38, "RPBE": 11.78, "range": "1.67 eV, 15% of their mean size (0.76 eV without RPBE)", "signs": "agree"}, "formation_energy_per_atom_eV": {"rev-vdW-DF2": 2.02, "r²SCAN+rVV10": 2.17, "optB88-vdW": 2.08, "RPBE": 2.36}, "in_rev-vdW-DF2": {"bonded": "C to 2 Rh (×5)", "bonds_to_the_slab_Å": {"C1–Rh(s)": [2.0, 2.18], "C2–Rh(s)": [2.03, 2.14], "C3–Rh(s)": [2.08, 2.12], "C4–Rh(s)": [2.08, 2.14], "C5–Rh(s)": [2.03, 2.13]}, "own_bonds_Å": {"C1–C2": 1.47, "C2–C3": 1.49, "C3–C4": 1.54, "C1–C5": 1.46, "C4–C5": 1.5}, "bader_charge_e": -1.02, "bader_charges_e": {"C1": -0.17, "C2": -0.18, "C3": -0.23, "C4": -0.25, "C5": -0.18}, "work_function_eV": {"clean": 5.43, "with_it": 5.52}, "d_band_centre_of_the_bonded_atoms_when_clean_eV": -1.77, "largest_move_of_a_slab_atom_Å": 0.19, "wavenumbers_cm-1": "179 245 290 460 478 490 553 570 727 730 777 881 909 970 1004", "structure_Å": "C1 0.00 0.00 1.57; C2 -0.84 1.20 1.56; C3 -2.27 0.79 1.53; C4 -2.30 -0.75 1.53; C5 -0.86 -1.18 1.56; Rh(s) -1.33 0.01 -0.15; Rh(s) 1.38 -0.02 0.12; Rh(s) -0.09 2.43 0.14; Rh(s) -2.85 2.30 0.16; Rh(s) -2.86 -2.29 0.15; Rh(s) -0.07 -2.40 0.14"}, "run_times": ["a search for a fragment's poses with the learned potential PET-MAD (69 atoms): 337 s on 16 vCPUs (AMD EPYC).", "relaxations with a learned potential, and not DFT (69 atoms): 7 s on one shared H100.", "rev-vdW-DF2 relaxation of a slab, 2 runs (64 to 69 atoms): 27 to 67 s each on 16 vCPUs (AMD EPYC).", "rev-vdW-DF2 single point on a slab, with a search for lower electronic states, 3 runs (64 to 69 atoms): 21 to 271 s each on 16 vCPUs (AMD EPYC).", "r²SCAN+rVV10 single point on a slab, with a search for lower electronic states, 2 runs (64 to 69 atoms): 103 to 287 s each on 16 vCPUs (AMD EPYC, Intel Xeon).", "optB88-vdW single point on a slab, with a search for lower electronic states, 2 runs (64 to 69 atoms): 43 to 57 s each on 16 vCPUs (AMD EPYC).", "RPBE single point on a slab, with a search for lower electronic states, 2 runs (64 to 69 atoms): 26 to 54 s each on 16 vCPUs (AMD EPYC).", "rev-vdW-DF2 force constants of an adsorbate by finite differences in the DFT code (69 atoms): 851 s on 16 vCPUs (Intel Xeon)."]}